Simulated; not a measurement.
{"formula": "Sc2MgMnC", "space_group": "P4/mmm", "property": "plasma frequency and Fermi velocity", "method": {"name": "r²SCAN", "program": "The DFT code and BoltzTraP2 26.3.1", "known_error": "In our tests on 28 metals, its plasma frequencies missed the measured ones by 13% in the median and were mostly too high, most of all in the magnets Fe and FeSn, at 1.7 and 2.6 times the measured."}, "notes": ["BoltzTraP2 interpolated the bands from 126 irreducible k-points. The sums over the Fermi surface are at 300 K, without spin–orbit coupling. The plasma frequency is Drude's, unscreened. All electrons are taken to have one mean free path λ, which isn't calculated. Correlations that make electrons heavier are left out.", "These are the figures of the magnetic order that is given, and can change much with that order.", "The remaining notes are on the crystal's structure and ground state.", "r²SCAN can give a metal moments that are too large, or that the real one lacks, and can choose the wrong order."], "structure": {"cell": {"a": 4.616, "c": 3.992}, "sites": [["Sc", "2e", 0, 0.5, 0.5], ["Mg", "1a", 0, 0, 0], ["Mn", "1c", 0.5, 0.5, 0], ["C", "1d", 0.5, 0.5, 0.5]], "relaxed_in": "r²SCAN", "starting_structure": "a calculated one from the Alexandria database"}, "values": {"plasma_frequency_eV": 2.6, "rms_fermi_velocity_1e5_m_per_s": 2.75, "resistivity_times_mean_free_path_1e-16_ohm_m2": 23.2, "lowest_plasma_frequency_eV": 2.51, "highest_plasma_frequency_eV": 2.77, "resistivity_times_mean_free_path_along_best_axis_1e-16_ohm_m2": 19.3, "resistivity_times_mean_free_path_along_worst_axis_1e-16_ohm_m2": 25.9}, "ground_state": {"method": "r²SCAN", "program": "dft", "energy_above_hull_meV_per_atom": 23, "magnetic_order": "antiferromagnetic"}, "notes_on_the_results": {"notes": ["The plasma frequency is 2.51 eV in the ab plane and 2.77 along c, with a root mean square of 2.60. On their own k-mesh, these sums have 0.58 states per eV and atom at the Fermi level.", "The resistivity times λ is 25.9 × 10⁻¹⁶ Ω m² in the ab plane and 19.3 along c, with a harmonic mean of 23.2."]}, "run_times": {"this_property": ["r²SCAN single point with band energies, 3 runs (10 atoms, 512 k-points, spin-polarised): from 14 s (bands at 50 k-points) to 23 s (bands at 320 k-points) on 16 vCPUs (AMD EPYC), summing to 52 s.", "BoltzTraP2, band interpolation and Boltzmann transport, 2 runs (10 atoms, 12 bands): 4 s (50 irreducible k-points) and 5 s (126 irreducible k-points) on 4 vCPUs (AMD EPYC).", "Together these used 14 vCPU-minutes."]}}